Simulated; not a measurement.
{"formula": "Sc5CSe4", "space_group": "I4/mmm", "property": "orbital make-up of the electronic states", "method": {"name": "r²SCAN, with Löwdin's projections of the states", "program": "our DFT code", "known_error": "In our tests on 61 crystals, our DFT code and VASP agreed within 0.05 eV on a centre and 1 point on a share nine times in ten, but another choice of orbitals often changes a share by 10 to 60% of itself, and typically moves a centre by 0.1 eV, or by 0.3 for an early metal's d and 0.7 for a metal's p."}, "notes": ["Our DFT code projects the states on free atoms' orbitals, made orthogonal by Löwdin's method, and our own script averages over energy, so counts and shares are approximate.", "A shell's centre is the mean energy of the middle 80% of its filled states, over all its element's atoms, and its marks are the means around their 10% and 90% points. Its count includes its share of the bonds, so a formally empty shell has one too.", "Energies are from the Fermi level, and states are counted down to −17 eV. A shell may have gaps between its marks, so its centre is a mean and needn't be a level. Weight in a distant band can pull a mark far out, and the centre too.", "Densities of states are of both spins, and are converged to about 5%, except beside narrow peaks and in dips. Those at the Fermi level are averaged over about 0.1 eV, so beside a steep edge they take in its tail.", "The rest of the states lies in shells that aren't named, such as most elements' outer s, or in no orbital, as between the atoms. Most metals' empty p shells aren't projected on, so their neighbours' counts and shares take in part of that weight.", "The d shell of Sc is wide enough to take in part of the neighbours' states, so its weight in the filled states and at the Fermi level can be too high.", "These states are calculated without spin–orbit coupling, which would split Se 4p."], "structure": {"cell": {"a": 3.733, "c": 27.412}, "sites": [["Sc", "2a", 0, 0, 0], ["Sc", "4e", 0, 0, 0.2074], ["Sc", "4e", 0, 0, 0.4218], ["C", "2b", 0, 0, 0.5], ["Se", "4e", 0, 0, 0.0993], ["Se", "4e", 0, 0, 0.3069]], "relaxed_in": "r²SCAN", "starting_structure": "a calculated one from the Alexandria database"}, "values": {"filled_shells": {"Sc 3d": {"electrons_per_atom": 1.9, "centre_eV": -3.14, "lower_mark_eV": null, "upper_mark_eV": -0.3}, "C 2p": {"electrons_per_atom": 3.5, "centre_eV": -2.3, "lower_mark_eV": -3.4, "upper_mark_eV": -1.7}, "Se 4p": {"electrons_per_atom": 4.7, "centre_eV": -4.92, "lower_mark_eV": -6.4, "upper_mark_eV": -3.6}}, "states_at_the_fermi_level_per_eV_per_atom": 0.39, "mean_states_per_eV_per_atom_in_ranges_from_the_fermi_level": {"−1.5 to 0 eV": 0.22, "−0.3 to 0 eV": 0.39, "0 to 0.3 eV": 0.44, "0 to 1.5 eV": 0.7}, "shares_at_the_fermi_level_percent": {"Sc 3d": 87, "Se 4p": 5, "C 2p": 1, "the rest": 6}, "states_at_the_fermi_level_per_eV_per_atom_of_its_element": {"Sc 3d": 0.68, "C 2p": 0.058, "Se 4p": 0.052}}, "ground_state": {"method": "r²SCAN", "program": "our DFT code", "energy_above_hull_meV_per_atom": 88, "magnetic_order": "none"}, "notes_on_the_results": {"notes": ["Part of Sc 3d lies far down, among the s bands, which pull its lower mark down to −8.8 eV, so that isn't given as a value.", "Within 1.5 eV of the Fermi level the density of states, per eV and atom and averaged over about 0.1 eV, is highest (1.37) at the upper end of that range. Within 1.5 eV of the Fermi level it is lowest (0.073) at −1.35 eV.", "The remaining notes are on the crystal's structure and ground state.", "Another structure of this formula, one from OQMD in space group I4/m, lies 58 meV per atom below the crystal."]}, "run_times": {"this_property": ["Our DFT code, r²SCAN single point with density of states (10 atoms, 10×10×10 k-mesh, 18×18×18 k-mesh for the density of states): 63 s on 16 vCPUs (Intel Xeon)."]}}